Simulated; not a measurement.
{"formula": "SrMgSn(PO4)2", "space_group": "P-1", "property": "elastic stiffness", "method": {"name": "r²SCAN, from the stresses under strains of about 1% with the atoms relaxed, at 0 K", "program": "dft", "known_error": "In our tests of r²SCAN on semiconductors and insulators without moments, the bulk modulus was typically 6% from the measured one (167 crystals), and the shear modulus 4%, mostly too high (57)."}, "notes": ["The constants are the independent ones, in Voigt's notation, with x along a and y in the plane of a and b.", "The first three moduli are a polycrystal's, as Hill's means of Reuss's and Voigt's bounds, and they give the sound speeds and the Debye temperature. The hydrostatic bulk modulus is a single crystal's, in the limit of zero pressure. The minimum conductivity is Cahill's estimate of what vibrations alone would carry in the same solid fully disordered, at high temperature, and isn't the crystal's.", "An elastically stable crystal can still have unstable vibrations.", "The values leave out spin–orbit coupling.", "The remaining notes are on the crystal's structure and ground state.", "The gap in r²SCAN is typically 20 to 30% too narrow, by our tests."], "caution": "Some of these results are doubtful; see the notes after them.", "values": {"bulk_modulus_GPa": 35.8, "shear_modulus_GPa": 23.2, "young_modulus_GPa": 57.3, "poisson_ratio": 0.23, "elastically_stable": true, "elastic_constants_GPa": {"C11": 79.5, "C12": 31.3, "C13": 20.6, "C22": 74.7, "C23": 25.0, "C33": 72.2, "C44": 23.6, "C55": 28.2, "C66": 30.0, "C14": 1.4, "C15": -25.2, "C16": 14.9, "C24": 1.8, "C25": -4.1, "C26": 5.6, "C34": -4.7, "C35": -15.8, "C36": 11.6, "C45": 6.9, "C46": -4.7, "C56": -7.8}, "density_g_per_cm3": 3.67, "hydrostatic_bulk_modulus_GPa": 29.4, "bulk_modulus_bounds_GPa": [29.4, 42.2], "shear_modulus_bounds_GPa": [20.1, 26.3], "universal_anisotropy_index": 2.0, "bulk_over_shear_modulus": 1.54, "young_moduli_along_x_y_z_GPa": [42.7, 54.5, 54.9], "linear_compressibilities_along_x_y_z_per_TPa": [16.2, 4.08, 13.7], "longitudinal_sound_speed_km_per_s": 4.27, "transverse_sound_speed_km_per_s": 2.52, "mean_sound_speed_km_per_s": 2.79, "debye_temperature_K": 339, "minimum_lattice_thermal_conductivity_W_per_m_K": 0.86}, "structure": {"cell": {"a": 5.392, "b": 8.338, "c": 10.251, "alpha": 119.42, "beta": 107.34, "gamma": 87.21}, "sites": [["Sr", "2i", 0.107, 0.2461, 0.5052], ["Mg", "2i", 0.3831, 0.19, 0.8863], ["Sn", "2i", -0.0181, 0.716, 0.878], ["P", "2i", 0.1814, 0.7302, 0.246], ["P", "2i", 0.4484, 0.754, 0.7361], ["O", "2i", 0.0513, 0.2975, 0.8994], ["O", "2i", 0.1625, 0.9044, 0.3923], ["O", "2i", 0.1404, 0.567, 0.2745], ["O", "2i", 0.312, 0.2564, 0.3198], ["O", "2i", 0.3124, 0.9256, 0.7532], ["O", "2i", 0.2394, 0.5892, 0.6327], ["O", "2i", 0.4424, 0.7242, 0.2132], ["O", "2i", 0.5859, 0.7683, 0.9012]], "relaxed_in": "r²SCAN", "starting_structure": "a calculated one from the Materials Project"}, "ground_state": {"method": "r²SCAN", "program": "dft", "energy_above_hull_meV_per_atom": 46, "magnetic_order": "none"}, "notes_on_the_results": {"notes": ["The crystal is so anisotropic that its polycrystal's bulk modulus, and what follows from that, is only a rough guide.", "The remaining notes are on the crystal's structure and ground state.", "The crystal's relaxation moved far from the starting structure."]}, "run_times": {"this_property": ["r²SCAN relaxation in a fixed cell for the elastic constants, 13 runs (26 atoms, 54 k-points): from 23 s (5 steps) to 2.1 min (8 steps) on 16 vCPUs (Intel Xeon), summing to 11 min."]}}